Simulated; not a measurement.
{"formula": "Ca(OH)2", "space_group": "C2/c", "property": "refractive index and optical absorption", "method": {"name": "r²SCAN by independent particles, moved to HSE06's gap, without excitons, local fields, phonons or spin–orbit coupling", "program": "dft", "known_error": "In our tests on 54 crystals with direct gaps over 1.2 eV, it missed the refractive index measured below the gap by 3% on average, while Abbe numbers were about a quarter too high, and absorption near the edge was often only half the measured."}, "notes": ["The onsets share the error of HSE06's gap. In our tests on 19 crystals other than halides to which it gave over 6 eV, HSE06 missed the measured gap, mostly an edge of absorption, by 0.65 eV on average, and was usually too narrow.", "The remaining notes are on the crystal's structure and ground state.", "The gap in r²SCAN is typically 20 to 30% too narrow, by our tests."], "structure": {"cell": {"a": 9.551, "b": 7.06, "c": 6.177, "beta": 111.8}, "sites": [["Ca", "8f", 0.183, 0.1305, 0.2169], ["O", "8f", 0.0994, 0.171, 0.527], ["O", "8f", 0.1576, 0.4097, 0.9974], ["H", "8f", 0.0418, 0.2512, 0.5905], ["H", "8f", 0.0824, 0.4954, 0.4253]], "relaxed_in": "r²SCAN", "starting_structure": "a calculated one from the Open Quantum Materials Database"}, "values": {"refractive_index_at_long_wavelengths": 1.63, "electronic_permittivity": 2.65, "refractive_index_at_589_nm": 1.64, "refractive_index_at_589_nm_by_polarisation": {"nearly perpendicular to the ab plane": 1.64, "along b": 1.64, "at 5° from a": 1.65}, "birefringence_at_long_wavelengths": 0.011, "birefringence_at_589_nm": 0.011, "abbe_number": 60, "onset_of_direct_absorption_at_1_per_μm_eV": 6.31, "onset_above_band_gap_eV": 0.06, "onset_of_direct_absorption_at_10_per_μm_eV": 7.21, "direct_absorption_at_589_nm_per_μm": 0, "efficiency_of_an_ideal_solar_cell_0.5_μm_thick_by_direct_absorption_percent": 0.0}, "measured": ["Measured on Ca(OH)2 (P-3m1): refractive index 1.574 (at 589 nm).", "Measured on Ca(OH)2 (hexagonal, P-3m1): refractive index 1.574 (at 589 nm, in the basal plane, 298 K).", "Measured on Ca(OH)2 (hexagonal): refractive index 1.574 (anisotropic crystal).", "Measured on Ca(OH)2 (trigonal, P-3m1): refractive index 1.574 (single crystal, at 589 nm, in the basal plane).", "Measured on Ca(OH)2 (portlandite, P-3m1): size of the birefringence 0.029 (optically negative)."], "ground_state": {"method": "r²SCAN", "program": "dft", "energy_above_hull_meV_per_atom": 20, "magnetic_order": "none"}, "notes_on_the_results": {"notes": ["Every transition is moved up by 1.11 eV, which makes the least direct gap 6.25 eV, as in HSE06. That is also its band gap.", "The transition across r²SCAN's least direct gap, at Γ, is allowed: its Kane energy 2|p|²/m is 1.84 eV, as a mean over polarisations.", "Some polarisation reaches 1 per μm at 6.26 eV, and at 6.54 eV all of them do, a spread of 0.28 eV. The first polarisation lies at 37° from c and the last at 13° from a, 88° apart.", "Up to 13 eV, the mean ε₂, smoothed by 0.1 eV, has a peak of 3.3 at 11.8 eV.", "The remaining notes are on the crystal's structure and ground state.", "The crystal lies 20 meV per atom above another structure of this formula, a measured one (COD 1001769) in space group P-3m1."]}, "run_times": {"this_property": ["HSE06 single point with band energies (20 atoms, 30 k-points, bands at 4 k-points): 11 s on 16 vCPUs (AMD EPYC).", "r²SCAN single point with independent-particle optics (20 atoms, 105 k-points, 116 bands, k·p interpolation between the k-points): 63 s on 4 vCPUs (AMD EPYC).", "r²SCAN single point with independent-particle optics (20 atoms, 105 k-points, 1 k-point for the optics, 53 empty bands): 10 s on 4 vCPUs (AMD EPYC).", "Together these used 7.8 vCPU-minutes."]}}